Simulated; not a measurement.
{"formula": "WMo4Al", "space_group": "C2/m", "property": "relaxed structure and formation energy", "method": {"name": "r²SCAN", "program": "dft", "known_error": "On alloys and other crystals with few anions or none in our tests, it missed measured formation enthalpies by 0.05 eV per atom and volumes by 1.5% on average. Its competing phases and elements may have used any of our builds. Put on one zero, their energies agreed within 0.13 meV per atom in nine of ten, but about one magnetic run in fifty ended in another state."}, "notes": ["A learned potential took the relaxation's first steps, and DFT finished it. No distortion of lower symmetry was looked for, except any that an order of spins or orbitals brings, so the crystal may be unstable against one.", "The values with spin–orbit coupling rest on a further run, with no atom moved. All the others leave it out.", "The hull is built from a list of measured and predicted phases of these elements, in the same method. Most of those were relaxed by a learned potential and then loosely by DFT, which in a few left the potential's cell as it was.", "In our tests the cohesive energies of 22 transition metals missed by 0.4 eV per atom on average, and a compound carries its elements' errors in proportion.", "The states at the Fermi level are averaged over about 0.1 eV.", "A label such as Mo1 counts that element's sites, in the structure's order.", "The formation energy is relative to bcc W, bcc Mo and fcc Al.", "Our list of phases has no other structure of this formula, so none was compared."], "values": {"formation_energy_eV_per_atom": -0.083, "energy_above_hull_meV_per_atom": 90, "cohesive_energy_eV_per_atom": 5.76, "band_gap_eV": 0.0, "states_at_fermi_level_per_eV_per_atom": 0.5, "unenhanced_sommerfeld_coefficient_mJ_per_K2_per_mol_of_atoms": 1.18, "density_g_per_cm3": 10.61, "volume_Å3_per_atom": 15.5, "magnetic_order": "none", "formation_energy_with_spin_orbit_eV_per_atom": -0.079, "band_gap_with_spin_orbit_eV": 0.0, "states_at_fermi_level_with_spin_orbit_per_eV_per_atom": 0.51, "dimensions_of_bonding": 3, "is_polar": false, "nearest_neighbours_Å": {"Mo–Mo": 2.67, "W–Mo": 2.72, "Mo–Al": 2.74}, "neighbours": {"W": "10 Mo (4 at 2.72, 4 at 2.75 and 2 at 3.11 Å), 2 W at 3.15 Å and 2 Al at 3.16 Å", "Mo1": "9 Mo (4 at 2.67 to 2.68 and 5 at 3.11 to 3.21 Å), 2 W at 2.75 Å and 3 Al (2 at 2.78 and 1 at 3.05 Å)", "Mo2": "9 Mo (4 at 2.67 to 2.68 and 5 at 3.11 to 3.21 Å), 3 W (2 at 2.72 and 1 at 3.11 Å) and 2 Al at 2.74 Å", "Al": "10 Mo (4 at 2.74, 4 at 2.78 and 2 at 3.05 Å), 2 Al at 3.15 Å and 2 W at 3.16 Å"}, "lowest_mixture_of_other_formulas": [{"formula": "Mo3Al", "space_group": "Pm-3n", "share_of_atoms": 0.667, "formation_energy_eV_per_atom": -0.257, "structure_is_from": "the Materials Project"}, {"formula": "WMo", "space_group": "Pm-3m", "share_of_atoms": 0.333, "formation_energy_eV_per_atom": -0.008, "structure_is_from": "OQMD"}], "energy_above_that_mixture_meV_per_atom": 90}, "structure": {"cell": {"a": 9.894, "b": 3.146, "c": 6.313, "beta": 108.77}, "sites": [["W", "2a", 0, 0, 0], ["Mo", "4i", 0.3256, 0, 0.6667], ["Mo", "4i", 0.3317, 0, 0.1617], ["Al", "2c", 0, 0, 0.5]], "relaxed_in": "r²SCAN", "before_relaxation": {"source": "a calculated one from the Alexandria database", "space_group": "C2/m", "cell": {"a": 9.931, "b": 3.16, "c": 6.343, "beta": 108.69}, "sites": [["W", "2a", 0, 0, 0], ["Mo", "4i", 0.3265, 0, 0.667], ["Mo", "4i", 0.332, 0, 0.1624], ["Al", "2c", 0, 0, 0.5]]}}, "notes_on_the_results": {"notes": ["No lower state came from starting with parallel spins."]}, "run_times": {"relaxation_and_ground_state": ["The learned potential PET-MAD, first guess at the structure, which DFT may not use (6 atoms): 13 s on 4 vCPUs (Intel Xeon).", "r²SCAN single point, 5 runs (6 atoms): from 9 s (392 k-points, light settings) to 38 s (972 k-points) on 4 vCPUs, summing to 1.8 min.", "r²SCAN relaxation, 2 runs (6 atoms): 8 s (480 k-points, 6 steps) and 10 s (972 k-points, 5 steps) on 16 vCPUs (AMD EPYC).", "r²SCAN single point with band energies (6 atoms, 525 k-points, bands at 614 k-points): 17 s on 16 vCPUs (Intel Xeon).", "r²SCAN single point with density of states (6 atoms, 225 k-points, 1,800-point k-mesh for the density of states): 4 s on 16 vCPUs (AMD EPYC).", "r²SCAN+SOC single point with density of states (6 atoms, 225 k-points, 1,800-point k-mesh for the density of states): 23 s on 16 vCPUs (Intel Xeon).", "Together these used 25 vCPU-minutes."]}}